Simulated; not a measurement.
{"material": "amorphous Zr₂Al₂O₇", "defect": "Pt in place of Al", "method": "These results are calculated by density functional theory, in the hybrid HSE06 unless a key names another functional. The film is modelled by 6 periodic cells, with no surface, which were chosen from 8 for a low energy and a wide gap. First the learned potential PET-MAD-S 1.6 quenched them from the melt at about 60 K/ps, with springs to keep hot anions from pairing. r²SCAN then aged each by keeping whichever of over 100 local disturbances lowered it, and r²SCAN+rVV10 relaxed it to zero stress. Plain r²SCAN then relaxed its atoms once more. Each site is a random Al atom of a cell. The film only relaxes about the defect, and isn't melted or annealed with it, so an impurity that was there during growth may be bonded otherwise. Our plane-wave PAW DFT code relaxed each charge at fixed volume and spin, first in r²SCAN (500 eV) from distorted starts and from the neighbouring charges' structures, and then in HSE06 (450 eV) from the best of those, at Γ. Spin–orbit coupling and zero-point motion are left out. Charged cells have Kumagai and Oba's correction, and vertical levels that of Gake et al., both in our own code, with the film's dielectric constants from perturbation theory in r²SCAN, at Γ in one to three of its cells.", "known_error": "In our tests, mostly on vacancies, H and main-group guests in oxides and nitrides, a site's thermodynamic level in HSE06 moved by 0.05 eV in VASP at the same structures (root mean square), by 0.2 in a cell four times as large, and by 0.2 with 60% more starts, which moved a mean of six sites by 0.1. Most hardly moved, and a few by 1 eV or more. Those starts moved HSE06's vertical levels by 0.4 eV, and formation energies in both HSE06 and r²SCAN by 0.2, apart from two sites in Si₃N₄. Where we compared them, HSE06's gaps of such cells lay from about 1.5 eV under measured ones (SiO₂ and AlN) to about 1 over (Nb₂O₅), so whether a level near an edge is in a real film's gap isn't settled.", "check_against_measurements": "In HSE06, eleven vertical levels in amorphous oxides were 0.9 eV from measured absorption, photoemission and detrapping energies (root mean square), which misses our bar of 0.6, though an absorption also has the attraction that these leave out. The error in a change was 1.2 eV, against 2.1 for predicting none. HSE06's thermodynamic levels in two silicate glasses failed against redox potentials in melts: under 80% of pairs were in order, and changes were worse than predicting none. A melt compensates each charge and these cells don't, and the errors follow the defect's charge, by about 1 eV for each unit.", "definitions": "A level is the Fermi level at which two relaxed charges are equal in energy, whatever barrier lies between them. A vertical level keeps the atoms of its first charge, and has no attraction between electron and hole. Each method's edges are its own highest filled and lowest empty levels of the same cell with nothing added. They can be tail states, and they and the film's own traps can lie on the miscoordinated atoms that a fast quench leaves. U is the level at which a charge gains an electron less that at which it loses one. It is given only at sites where every carrier is on or beside the defect, and the spin on the Pt changes in both steps with no bond between anions made or broken, so its mean needn't be the difference of the mean levels. A carrier counts as spread if under about half of it lies in a sphere of 15 atoms' volume. So small a cell can't hold a shallow, hydrogen-like state. A state with no unpaired electron is spin-restricted. Each method has its own state of each charge, which is the lowest that it found, except that one with a spread carrier has to be 0.7 eV lower to count, and one with a carrier trapped elsewhere 0.5 eV. Charges that weren't tried can be lower, as the film itself can trap further carriers. A bond is any contact within 0.45 Å of the covalent radii's sum that no third atom bridges at over 80°. Formation energies have the Fermi level at the method's own valence edge, and exchange atoms with fcc Pt and fcc Al. They leave out what the glass itself gained, where undoing the defect shows a gain. If the Pt held all the change, its formal valence would be the charge plus 3. An atom's spin or share is that in its Voronoi cell.", "charges_tried": ["+1", "0", "−1", "−2", "−3"], "site": "2 of 6", "place_angstrom": [3.51, 9.02, 5.2], "bonds_of_the_Al_that_was_there_in_r2scan": "O at 1.85, O at 1.88, O at 1.88, O at 1.90, O at 2.00, O at 2.16 Å", "the_host_cells_atoms_by_number_of_bonds_in_r2scan": {"Al": {"4": 7, "5": 10, "6": 3}, "O": {"2": 1, "3": 44, "4": 24, "5": 1}, "Zr": {"5": 1, "6": 4, "7": 10, "8": 5}}, "structure_before_relaxing_made_from_the_r2scan_host": {"lattice_angstrom": [[10.906, -0.056, -0.169], [-0.057, 10.584, 0.031], [-0.17, 0.031, 10.558]], "positions_angstrom": {"Al1": [3.55, 3.93, 9.39], "Al2": [6.1, 5.06, 1.66], "Al3": [6.37, 8.73, 8.16], "Al4": [2.34, 6.41, 5.36], "Al5": [7.37, 2.56, -0.12], "Al6": [3.26, 8.27, 7.89], "Al7": [9.19, 10.02, 7.3], "Al8": [7.34, 7.09, 10.39], "Al9": [6.21, 3.18, 7.43], "Al10": [3.85, 9.82, 2.45], "Al11": [1.69, 1.82, 9.35], "Al12": [5.55, 7.2, 3.31], "Al13": [10.15, 10.46, 10.35], "Al14": [8.52, 5.2, 7.94], "Al15": [10.39, 1.71, 5.35], "Al16": [9.75, 10.48, 2.83], "Al17": [2.32, 9.44, 0.17], "Al18": [0.51, 7.87, 9.12], "Al19": [1.7, 11.08, 6.83], "O20": [8.63, 7.05, 11.61], "O21": [9.28, 9.27, 5.56], "O22": [7.06, 4.76, 7.01], "O23": [3.32, 0.02, 4.25], "O24": [10.43, 8.75, 7.73], "O25": [4.67, 5.93, 2.3], "O26": [8.99, 6.41, 6.73], "O27": [6.18, 1.02, -0.25], "O28": [7.41, 1.8, 1.68], "O29": [6.36, 7.21, 7.3], "O30": [5.49, 0.22, 2.3], "O31": [6.04, 6.27, 0.26], "O32": [1.94, 3.55, 8.69], "O33": [9.99, 4.17, 8.03], "O34": [9.24, 3.93, 2.27], "O35": [2.39, 9.46, 6.8], "O36": [4.09, 9.04, 0.71], "O37": [6.7, 1.2, 4.71], "O38": [6.93, 7.88, 4.49], "O39": [4.21, 8.38, 3.57], "O40": [0.64, 4.02, 0.69], "O41": [9.15, 10.62, 1.08], "O42": [0.5, 9.16, -0.08], "O43": [4.7, 9.33, 8.39], "O44": [0.96, 0.86, 5.25], "O45": [6.14, 3.69, 0.49], "O46": [4.06, 6.75, 8.67], "O47": [0.84, 3.34, 3.15], "O48": [7.54, 2.78, 8.6], "O49": [1.65, 8.02, 4.74], "O50": [10.92, 3.38, 5.59], "O51": [9.26, 1.2, 6.61], "O52": [9.32, 6.59, 4.29], "O53": [0.67, 1.4, 7.9], "O54": [0.88, 6.72, 7.64], "O55": [3.35, 5.02, 0.09], "O56": [2.49, 0.24, 9.57], "O57": [-0.05, 6.53, 10.08], "O58": [3.41, 3.38, 2.35], "O59": [6.54, 8.3, 1.95], "O60": [11.32, 0.77, 2.28], "O61": [11.07, 1.51, 10.19], "O62": [7.11, 5.95, 2.95], "O63": [2.27, 8.2, 9.41], "O64": [4.89, 4.11, 8.3], "O65": [5.38, 5.88, 4.95], "O66": [2.07, 9.42, 2.02], "O67": [2.35, 6.92, 1.37], "O68": [2.64, 5.55, 3.83], "O69": [3.66, 2.33, 10.12], "O70": [8.97, 2.99, 10.47], "O71": [9.2, 0.17, 8.93], "O72": [9.46, 1.5, 3.8], "O73": [3.62, 7.45, 6.23], "O74": [7.02, 8.71, 9.83], "O75": [3.27, 2.56, 4.76], "O76": [5.43, 3.31, 5.74], "O77": [3.28, 1.29, 7.22], "O78": [8.42, 4.11, 4.71], "O79": [0.2, 5.95, 2.46], "O80": [8.19, 5.76, 9.53], "O81": [10.3, 8.76, 2.85], "O82": [5.84, 3.52, 2.98], "O83": [8.05, 9.89, 3.18], "O84": [5.15, 9.82, 5.7], "O85": [5.7, 1.45, 7.48], "O86": [7.44, 9.72, 7.21], "O87": [2.92, 5.02, 6.4], "O88": [0.59, 5.84, 5.43], "O89": [3.26, 0.96, 1.84], "Zr90": [4.24, 4.26, 4.19], "Zr91": [4.08, 6.97, 0.2], "Zr92": [8.42, 7.77, 2.87], "Zr93": [4.92, 5.83, 7.11], "Zr94": [7.63, 2.58, 3.56], "Zr95": [2.12, 1.52, 3.42], "Zr96": [1.18, 7.86, 2.78], "Zr97": [10.49, 2.47, 1.46], "Zr98": [7.51, 5.91, 5.24], "Zr99": [4.69, 1.32, 5.65], "Zr100": [6.97, 10.15, 1.22], "Zr101": [7.13, 9.82, 5.18], "Zr102": [10.48, 7.59, 5.98], "Zr103": [9.57, 2.16, 8.51], "Zr104": [4.47, 0.68, 8.89], "Zr105": [0.96, 4.65, 7.22], "Zr106": [4.93, 2.12, 1.46], "Zr107": [10.36, 4.63, 3.93], "Zr108": [2.13, 4.92, 1.82], "Zr109": [9.77, 5.38, 10.95], "Pt110": [3.51, 9.02, 5.2]}}, "gap_in_hse06_ev": 5.45, "gap_in_r2scan_ev": 4.21, "levels": [{"charges": "+1/0", "above_valence_edge_in_hse06_ev": 3.14, "below_conduction_edge_in_hse06_ev": 2.3, "above_valence_edge_in_r2scan_ev": 2.37}, {"charges": "0/−1", "above_valence_edge_in_hse06_ev": 2.86, "below_conduction_edge_in_hse06_ev": 2.59, "above_valence_edge_in_r2scan_ev": 2.1}, {"charges": "−1/−2", "above_valence_edge_in_hse06_ev": 4.64, "below_conduction_edge_in_hse06_ev": 0.8, "above_valence_edge_in_r2scan_ev": 3.76}, {"charges": "−2/−3", "above_valence_edge_in_hse06_ev": 4.11, "below_conduction_edge_in_hse06_ev": 1.33, "above_valence_edge_in_r2scan_ev": 3.25}, {"charges": "+1/−1", "above_valence_edge_in_hse06_ev": 3.0, "below_conduction_edge_in_hse06_ev": 2.45, "above_valence_edge_in_r2scan_ev": 2.24}, {"charges": "−1/−3", "above_valence_edge_in_hse06_ev": 4.38, "below_conduction_edge_in_hse06_ev": 1.07, "above_valence_edge_in_r2scan_ev": 3.51}], "vertical_levels": [{"from_charge": "+1", "to_charge": "0", "above_valence_edge_in_hse06_ev": 4.79, "below_conduction_edge_in_hse06_ev": 0.66}, {"from_charge": "0", "to_charge": "+1", "above_valence_edge_in_hse06_ev": 1.42, "below_conduction_edge_in_hse06_ev": 4.03}, {"from_charge": "0", "to_charge": "−1", "above_valence_edge_in_hse06_ev": 4.79, "below_conduction_edge_in_hse06_ev": 0.65}, {"from_charge": "−1", "to_charge": "0", "above_valence_edge_in_hse06_ev": 0.94, "below_conduction_edge_in_hse06_ev": 4.51}, {"from_charge": "−2", "to_charge": "−1", "above_valence_edge_in_hse06_ev": 2.99, "below_conduction_edge_in_hse06_ev": 2.45}, {"from_charge": "−2", "to_charge": "−3", "above_valence_edge_in_hse06_ev": 6.01, "below_conduction_edge_in_hse06_ev": -0.56, "notes_on_hse06": ["Here it lies within the conduction band."]}, {"from_charge": "−3", "to_charge": "−2", "above_valence_edge_in_hse06_ev": 2.36, "below_conduction_edge_in_hse06_ev": 3.08}], "u_by_charge_in_hse06_ev": {"0": -0.29, "−1": 1.79, "−2": -0.53}, "states_in_hse06": [{"charge": "+1", "unpaired_electrons": 0, "carriers": "on or beside the defect", "lowest_of_the_charges_tried_at_fermi_levels": "below 3.00 eV", "formation_energy_in_r2scan_ev": 5.33, "correction_included_in_hse06_ev": 0.32, "bonds_of_the_added_Pt": "O at 1.97, O at 1.98, O at 1.98, O at 1.99, O at 2.03, O at 2.05 Å", "unpaired_electrons_tried_in_either_method": [0, 2, 4], "starts": {"HSE06": 1, "r²SCAN": 10}, "largest_force_ev_per_angstrom": 0.043, "relaxed_positions_of_atoms_that_moved_over_0.15_angstrom": {"O23": [3.43, 0.07, 4.1]}}, {"charge": "0", "unpaired_electrons": 1, "carriers": "on or beside the defect", "formation_energy_in_r2scan_ev": 7.7, "bonds_of_the_added_Pt": "O at 1.99, O at 2.00, O at 2.02, O at 2.07, O at 2.19, O at 2.40 Å", "atoms_with_most_spin": [{"atom": "Pt110", "spin": 0.63}, {"atom": "O84", "spin": 0.16, "from_the_added_atom_angstrom": 2.2, "bonds": "Zr at 1.97, Zr at 2.09, Pt at 2.19 Å"}, {"atom": "O49", "spin": 0.11, "from_the_added_atom_angstrom": 2.4, "bonds": "Al at 1.87, Zr at 2.02, Zr at 2.28, Pt at 2.40 Å"}], "unpaired_electrons_tried_in_either_method": [1, 3], "starts": {"HSE06": 1, "r²SCAN": 11}, "largest_force_ev_per_angstrom": 0.026, "relaxed_positions_of_atoms_that_moved_over_0.15_angstrom": {"O23": [3.47, 0.12, 4.12], "O35": [2.27, 9.4, 6.89], "O49": [1.36, 7.86, 4.78], "O73": [3.47, 7.36, 6.31], "O84": [5.34, 9.95, 5.68], "O88": [0.53, 5.72, 5.51]}}, {"charge": "−1", "unpaired_electrons": 0, "carriers": "on or beside the defect", "lowest_of_the_charges_tried_at_fermi_levels": "above 3.00 eV and below 4.38 eV", "formation_energy_in_r2scan_ev": 9.8, "correction_included_in_hse06_ev": -0.12, "bonds_of_the_added_Pt": "O at 1.96, O at 1.98, O at 2.01, O at 2.06 Å", "unpaired_electrons_tried_in_either_method": [0, 2], "starts": {"HSE06": 1, "r²SCAN": 12}, "largest_force_ev_per_angstrom": 0.025, "relaxed_positions_of_atoms_that_moved_over_0.15_angstrom": {"Al3": [6.28, 8.64, 7.93], "Al6": [3.1, 8.23, 7.94], "Al8": [7.32, 7.2, 10.52], "Al10": [4.0, 9.81, 2.13], "Al12": [5.44, 6.93, 3.38], "Al17": [2.32, 9.52, 0.03], "Al19": [1.6, 10.89, 6.9], "O20": [8.68, 6.81, 11.71], "O23": [3.51, -0.09, 3.82], "O24": [10.06, 8.57, 7.9], "O25": [4.59, 5.54, 2.45], "O28": [7.53, 1.88, 1.64], "O29": [6.32, 7.22, 6.91], "O30": [5.61, 0.24, 2.15], "O31": [5.99, 6.33, 0.41], "O35": [1.66, 9.18, 7.29], "O36": [4.19, 9.4, 0.24], "O38": [6.84, 7.91, 4.3], "O39": [4.61, 8.12, 2.4], "O41": [9.28, 10.77, 1.08], "O43": [4.6, 9.3, 8.11], "O46": [4.19, 6.84, 8.72], "O49": [1.76, 7.95, 4.57], "O54": [0.76, 6.64, 7.76], "O56": [2.4, 0.3, 9.43], "O57": [-0.06, 6.6, 10.22], "O58": [3.38, 3.21, 2.38], "O59": [7.14, 8.44, 1.38], "O63": [2.27, 8.05, 9.56], "O66": [2.19, 9.3, 1.81], "O67": [2.39, 6.81, 1.47], "O68": [2.62, 5.34, 3.91], "O73": [3.44, 7.39, 6.33], "O74": [7.04, 8.55, 9.47], "O75": [3.3, 2.4, 4.76], "O77": [3.27, 0.96, 7.15], "O82": [5.85, 3.37, 2.97], "O84": [5.21, 9.83, 5.5], "O86": [7.32, 9.79, 7.1], "O89": [3.31, 0.93, 1.63], "Zr91": [4.09, 7.1, 0.37], "Zr95": [2.23, 1.48, 3.29], "Zr100": [7.16, 10.36, 1.09], "Zr102": [10.39, 7.56, 6.13], "Zr104": [4.43, 0.52, 8.95], "Pt110": [3.5, 8.95, 5.05]}}, {"charge": "−2", "unpaired_electrons": 1, "carriers": "on or beside the defect", "formation_energy_in_r2scan_ev": 13.56, "correction_included_in_hse06_ev": -0.05, "bonds_of_the_added_Pt": "O at 2.02, O at 2.06, O at 2.17, O at 2.45 Å", "atoms_with_most_spin": [{"atom": "Pt110", "spin": 0.67}, {"atom": "O84", "spin": 0.11, "from_the_added_atom_angstrom": 2.2, "bonds": "Zr at 1.95, Zr at 2.05, Pt at 2.17 Å"}, {"atom": "O49", "spin": 0.1, "from_the_added_atom_angstrom": 2.4, "bonds": "Al at 1.88, Zr at 2.01, Zr at 2.24, Pt at 2.45 Å"}], "unpaired_electrons_tried_in_either_method": [1, 3], "starts": {"HSE06": 1, "r²SCAN": 17}, "largest_force_ev_per_angstrom": 0.026, "relaxed_positions_of_atoms_that_moved_over_0.15_angstrom": {"Al3": [6.29, 8.64, 7.94], "Al6": [3.14, 8.24, 7.97], "Al8": [7.32, 7.2, 10.54], "Al10": [4.0, 9.84, 2.19], "Al11": [1.56, 1.82, 9.17], "Al12": [5.44, 6.96, 3.43], "Al19": [1.64, 10.82, 6.81], "O20": [8.67, 6.8, 11.72], "O23": [3.59, 0.03, 3.88], "O24": [10.1, 8.54, 7.87], "O25": [4.58, 5.58, 2.46], "O27": [6.33, 1.05, -0.34], "O29": [6.32, 7.21, 6.94], "O30": [5.62, 0.24, 2.16], "O31": [5.99, 6.33, 0.43], "O35": [1.67, 9.18, 7.39], "O36": [4.18, 9.38, 0.3], "O38": [6.88, 7.94, 4.34], "O39": [4.62, 8.14, 2.44], "O41": [9.27, 10.8, 1.05], "O42": [0.54, 9.3, -0.21], "O43": [4.63, 9.32, 8.14], "O44": [1.02, 0.7, 5.19], "O46": [4.22, 6.86, 8.74], "O49": [1.29, 7.84, 4.8], "O53": [0.62, 1.41, 7.73], "O54": [0.82, 6.61, 7.73], "O59": [7.14, 8.43, 1.4], "O61": [11.02, 1.59, 10.05], "O63": [2.3, 8.07, 9.6], "O66": [2.19, 9.33, 1.9], "O67": [2.38, 6.85, 1.5], "O69": [3.91, 2.35, 10.1], "O73": [3.39, 7.36, 6.37], "O74": [7.04, 8.55, 9.49], "O77": [3.26, 0.96, 7.14], "O81": [10.33, 8.78, 2.68], "O84": [5.35, 9.91, 5.54], "O88": [0.51, 5.72, 5.55], "O89": [3.33, 0.96, 1.64], "Zr91": [4.1, 7.12, 0.4], "Zr95": [2.24, 1.5, 3.28], "Zr100": [7.16, 10.35, 1.1], "Zr101": [7.24, 9.92, 5.08]}}, {"charge": "−3", "unpaired_electrons": 0, "carriers": "on or beside the defect", "lowest_of_the_charges_tried_at_fermi_levels": "above 4.38 eV", "formation_energy_in_r2scan_ev": 16.81, "correction_included_in_hse06_ev": 0.31, "bonds_of_the_added_Pt": "O at 1.99, O at 2.00, Zr at 2.59 Å", "other_minima": [{"uncorrected_energy_over_this_in_hse06_ev": 0.3, "unpaired_electrons": 0}], "unpaired_electrons_tried_in_either_method": [0, 2], "starts": {"HSE06": 2, "r²SCAN": 16}, "largest_force_ev_per_angstrom": 0.035, "relaxed_positions_of_atoms_that_moved_over_0.15_angstrom": {"Al3": [6.29, 8.64, 7.92], "Al4": [2.24, 6.34, 5.44], "Al8": [7.32, 7.18, 10.53], "Al10": [3.98, 9.82, 2.15], "Al12": [5.44, 6.94, 3.4], "Al17": [2.34, 9.51, -0.04], "Al19": [1.61, 10.98, 6.94], "O20": [8.68, 6.81, 11.71], "O23": [3.77, 0.18, 3.93], "O24": [10.11, 8.54, 7.86], "O25": [4.57, 5.57, 2.46], "O29": [6.34, 7.21, 6.92], "O30": [5.6, 0.25, 2.11], "O31": [5.99, 6.33, 0.43], "O35": [1.73, 9.28, 7.31], "O36": [4.21, 9.37, 0.23], "O38": [6.86, 7.91, 4.31], "O39": [4.62, 8.15, 2.45], "O41": [9.28, 10.78, 1.07], "O42": [0.53, 9.25, -0.25], "O43": [4.63, 9.33, 8.12], "O46": [4.28, 6.88, 8.77], "O49": [1.24, 7.79, 4.86], "O50": [10.78, 3.35, 5.63], "O53": [0.68, 1.59, 7.9], "O54": [0.8, 6.61, 7.72], "O56": [2.44, 0.34, 9.43], "O58": [3.35, 3.25, 2.4], "O59": [7.14, 8.44, 1.37], "O63": [2.29, 8.04, 9.51], "O66": [2.21, 9.34, 1.71], "O73": [3.41, 7.32, 6.39], "O74": [7.04, 8.53, 9.47], "O77": [3.3, 1.01, 7.13], "O81": [10.29, 8.77, 2.69], "O84": [5.34, 9.9, 5.62], "O87": [2.84, 4.92, 6.47], "O88": [0.51, 5.7, 5.54], "O89": [3.28, 0.95, 1.65], "Zr91": [4.1, 7.13, 0.38], "Zr93": [4.79, 5.9, 7.14], "Zr100": [7.15, 10.36, 1.08], "Pt110": [2.52, 9.29, 4.54]}}]}